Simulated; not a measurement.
{"formula": "CrUI6", "space_group": "C2/m", "property": "refractive index and optical absorption", "method": {"name": "r²SCAN+U+rVV10 by independent particles, moved to HSE06's gap, without excitons, local fields, phonons or spin–orbit coupling", "program": "dft", "known_error": "We have no test on magnets, and in our tests on 54 other crystals with direct gaps over 1.2 eV, it missed the refractive index measured below the gap by 3% on average."}, "notes": ["Spin–orbit coupling, which is left out, splits a partly filled f shell, and may change the gap and this spectrum markedly.", "HSE06 can hold up moments and open a false gap in a compound that is really a metal, as many with one d electron or a mixed valence are.", "The onsets share the error of HSE06's gap. We have no test on such magnets, and in our tests on four magnetic dioxides of actinides HSE06 missed the measured gap by 0.3 eV on average.", "Coordinates of k are in the reciprocal axes of the conventional cell.", "The remaining notes are on the crystal's structure and ground state.", "A partly filled 5f shell has several states in r²SCAN, and a calculation can end in one that is up to 0.1 eV per atom above the lowest, with another gap and another ranking of the magnetic orders.", "The ground state's moments on uranium are the spins alone, without the orbital moments that spin–orbit coupling brings. The real moments on uranium, and their order, may be quite different, or they may vanish.", "r²SCAN puts the filled 5f levels of uranium too high and the empty ones too low, so the real gap may be much wider than r²SCAN's, as it was by 1.5 to 2 eV in our tests of three dioxides.", "The ground state's two gaps alone don't show whether spin–orbit coupling has inverted the bands.", "r²SCAN+U+rVV10 can choose the wrong magnetic order, or give one to a crystal that really has none."], "caution": "Some of these results are doubtful; see the notes after them.", "structure": {"cell": {"a": 7.2, "b": 12.604, "c": 7.159, "beta": 88.48}, "sites": [["Cr", "2a", 0, 0, 0], ["U", "2c", 0, 0, 0.5], ["I", "4i", 0.3185, 0, 0.7747], ["I", "8j", 0.1633, 0.1622, 0.2374]], "relaxed_in": "r²SCAN+U+rVV10 (U = 1 eV on Cr)", "starting_structure": "a guess, made by putting other elements into a known structure and scaling its cell"}, "values": {"refractive_index_at_long_wavelengths": 2.29, "electronic_permittivity": 5.23, "refractive_index_at_589_nm": 2.02, "refractive_index_at_589_nm_by_polarisation": {"along c": 1.4, "perpendicular to the bc plane": 2.24, "along b": 2.28}, "birefringence_at_long_wavelengths": 0.518, "birefringence_at_589_nm": 0.886, "abbe_number": null, "onset_of_direct_absorption_at_1_per_μm_eV": 1.6, "onset_above_band_gap_eV": 0.02, "onset_of_direct_absorption_at_10_per_μm_eV": 1.63, "direct_absorption_at_589_nm_per_μm": 2.7, "efficiency_of_an_ideal_solar_cell_0.5_μm_thick_by_direct_absorption_percent": 28.4}, "ground_state": {"method": "r²SCAN+U+rVV10", "program": "dft", "energy_above_hull_meV_per_atom": 43, "magnetic_order": "ferromagnetic"}, "notes_on_the_results": {"notes": ["Every transition is moved up by 1.33 eV, which makes the least direct gap 1.60 eV, as in HSE06. That is also its band gap, to within 0.02 eV.", "The transition across r²SCAN+U+rVV10's least direct gap, at the zone-boundary point k = (0, 1, 0), is weak: its Kane energy 2|p|²/m is 0.17 eV, as a mean over polarisations. No transition at that point up to 3.0 eV higher has a mean Kane energy of 1 eV. But absorption is strong just above that gap, so the transition across the least direct gap doesn't describe the edge.", "Some polarisation reaches 1 per μm at 1.60 eV, and at 2.08 eV all of them do, a spread of 0.47 eV. The first polarisation lies at 3° from c and the last at 25° from a, 70° apart.", "Up to 9 eV, the mean ε₂, smoothed by 0.1 eV, has peaks of 5.4 at 1.7 eV, 1.6 at 2.6 eV, 1.6 at 3.5 eV and 4.0 at 5.9 eV.", "Light of 589 nm lies above the direct gap, so the index there is the real part of a complex one, which we haven't tested and which can change fast with the wavelength. The mean index rises by 0.8521 from 656 to 486 nm, for an Abbe number of 1.2, which doesn't count, since the crystal absorbs at or near those wavelengths.", "Sunlight (AM1.5G) offers 26.0 mA/cm² above the band gap of 1.58 eV, of which a film 500 nm thick on a mirror, with no reflection at its front, absorbs 24.1. With only the radiative loss of a perfect absorber with that gap, a film's efficiency would be 28.4%. That is as uncertain as the absorption near the edge.", "The shift exceeds the gap that it corrects, so the strength of the absorption near the edge is uncertain. Where that absorption is strong, the index is uncertain too, even at long wavelengths. In a magnet one shift for all transitions is crude, and those within an ion's own shell, which colour many such crystals, are missing. Local fields would lower the index and the absorption most for light polarised perpendicular to its chains. With uranium, spin–orbit coupling could lower the edge by anything from almost nothing to about 1.2 eV, and no value from this spectrum is corrected for that. If p, d or f levels of uranium and I form a band edge, spin–orbit coupling mixes them, which can brighten a weak or forbidden transition, though not one that parity forbids, and can shrink the spread between polarisations. r²SCAN+U+rVV10 misplaces the f levels of uranium, so the transitions from or to them are unreliable."]}, "run_times": {"this_property": ["HSE06 single point with band energies, 2 runs (8 atoms, 3×3×3 k-mesh, bands at 6 k-points, spin-polarised): 6.0 to 11 min each on 16 vCPUs.", "PBEsol+U single point, 2 runs (8 atoms, 8 k-points, spin-polarised): 25 s to 2.8 min each on 4 vCPUs (Intel Xeon).", "PBEsol+U search for the lowest filling of the orbitals (8 atoms, 8 k-points, spin-polarised, light settings): 7.5 min on 4 vCPUs (Intel Xeon).", "r²SCAN+U+rVV10 single point with independent-particle optics, 2 runs (8 atoms, 160 k-points, spin-polarised): 2.2 min (1 k-point for the optics, 29 empty bands) and 19 min (72 empty bands, k·p interpolation between the k-points) on 16 vCPUs (Intel Xeon).", "Together these used 11 vCPU-hours."]}}